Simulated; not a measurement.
{"molecule": "IrHCl3", "what": "The cross section and rate for the ionisation of trichlorohydridoiridium by electrons, with its polarisability, in the gas", "formula": "HCl3Ir", "about": "Each species is calculated as one molecule in vacuum, in its lowest form found. Molecules are chosen to fill series, and some have never been made.", "series": ["The ions of MHCl3, in the gas", "The ions of IrCl3X, in the gas", "The ions of IrH₄₋ₙClₙ, in the gas", "The ions of IrHClₙ, in the gas"], "method": {"structure": "The lowest form found of the neutral, a doublet, from starts that the learned potential OrbMol-v2 proposed. It was relaxed in ωB97X-D3(BJ), in PySCF.", "cross_section": "The binary-encounter-Bethe (BEB) model of Kim and Rudd (Phys. Rev. A 50, 3954), a formula with no fitted constant, on the binding and kinetic energies of Hartree–Fock orbitals from PySCF 2.15.1. Those are in def2-TZVP. The level with the largest share (89%) of the orbital that ωB97X-D3(BJ)'s ion lacks is moved to ωB97M-V's vertical ionisation energy, as is any that lies above that, and the others keep Hartree–Fock's energies, which are often too deep. The rates depend strongly on those levels, so they're rougher than the peak. It's the total over all the ions that a collision gives, but leaves out excitation followed by autoionisation. Orbitals of like energies are listed together. Atoms beyond Ne have that basis uncontracted, and SBKJC core potentials, after Huo and Kim (Chem. Phys. Lett. 319, 576). Ionisation from those cores is left out.", "on_G₀W₀'s_levels": "The same sum, on ωB97X-D3(BJ)'s orbitals in that basis, with their binding energies from PySCF's G₀W₀ (density-fitted, by analytic continuation), and with no level moved. Each estimates a band of the photoelectron spectrum, without spin–orbit coupling, though beyond about 20 eV a real band often breaks up into satellites. Levels that DFT puts deeper than 40 eV only keep DFT's energies, and are marked so. A level's make-up is Löwdin's, in the free atoms' orbitals. Each spin has levels of its own, which only roughly stand for the ion's multiplets.", "dipole_and_polarisability": "ωB97M-V without its VV10 term, in PySCF, with all electrons in x2c-TZVPPall and diffuse functions. The polarisability is the electronic part alone, from the dipole in small static fields."}, "checks_against_measurements": ["On 1 measured peak cross section of a transition metal's compound, BEB on Hartree–Fock's levels is off by 0.30 Å² (2.0%), but that is too few to judge. BEB on G₀W₀'s levels is off by 9.7%.", "The rates, and the cross sections away from the peak, aren't checked.", "On 23 measured first photoelectron bands of transition metals' compounds (mostly closed shells), G₀W₀ is off by a mean of 0.25 eV (2.6%) and at most 0.7 eV, which passes the limit of 5% that was set beforehand. Their deeper levels aren't checked.", "On 16 measured polarisabilities (of hydrides, halides, three metallocenes and OsO4), ωB97M-V is off by a mean of 0.31 Å³ (3.6%), which passes the limit of 6% that was set beforehand, as do its trends. It had no case like this one, so this counts as unchecked."], "doubts": ["Some of these results are doubtful; see the notes after them."], "vertical_ionisation_energy_eV": {"ωB97M-V": 9.66, "PBE0-D3(BJ)": 9.43, "r²SCAN-D4": 9.17, "B2GP-PLYP-D3(BJ)": 9.32, "CCSD(T)": 9.45}, "Hartree–Fock_orbitals_[binding_eV,kinetic_eV,electrons]": [[11.3, 41.2, 1], [11.5, 40.9, 1, "moved to the ionisation energy"], [11.8, 38.9, 2], [12.2, 36.6, 1], [12.3, 24.3, 1], [12.7, 24.7, 1], [13.0, 22.3, 1], [13.5, 23.3, 3], [13.8, 24.3, 1], [14.1, 24.6, 1], [14.7, 27.7, 1], [15.7, 26.8, 1], [15.7, 37.5, 1], [15.8, 31.7, 1], [16.1, 42.6, 2], [16.3, 30.7, 1], [16.4, 34.0, 1], [16.4, 40.2, 1], [16.5, 47.0, 1], [16.8, 35.5, 1], [18.2, 47.9, 1], [29.6, 15.9, 3], [30.2, 15.5, 3], [69.2, 60.4, 3], [71.3, 60.2, 3], [117.8, 45.9, 2]], "BEB_cross_section_Å²": {"10 eV": 0.0204, "12 eV": 0.192, "15 eV": 1.4, "20 eV": 4.65, "30 eV": 9.26, "50 eV": 13.1, "70 eV": 13.9, "100 eV": 13.6, "200 eV": 10.8, "500 eV": 6.36, "1000 eV": 3.86}, "its_peak": {"eV": 75, "Å²": 13.9}, "BEB_rate_coefficient_for_Maxwellian_electrons_m³_per_s": {"kT = 2 eV": {"value": 2.1e-16, "with_the_methods'_highest_and_lowest_ionisation_energies": [2.1e-16, 2.3e-16]}, "kT = 3 eV": {"value": 2.1e-15, "with_the_methods'_highest_and_lowest_ionisation_energies": [2.1e-15, 2.2e-15]}, "kT = 5 eV": {"value": 1.6e-14, "with_the_methods'_highest_and_lowest_ionisation_energies": [1.6e-14, 1.6e-14]}, "kT = 10 eV": {"value": 9.1e-14, "with_the_methods'_highest_and_lowest_ionisation_energies": [9.1e-14, 9.2e-14]}}, "on_G₀W₀'s_levels": {"G₀W₀_levels_[binding_eV,kinetic_eV,electrons,make-up]": [[9.7, 45.7, 2, "60% Cl 3p, 40% Ir 5d"], [10.0, 44.4, 1, "60% Cl 3p, 40% Ir 5d"], [10.3, 44.7, 1, "55% Cl 3p, 44% Ir 5d"], [10.6, 43.7, 1, "59% Cl 3p, 41% Ir 5d"], [11.5, 24.7, 1, "100% Cl 3p"], [11.9, 25.1, 1, "99% Cl 3p"], [12.1, 22.5, 1, "96% Cl 3p"], [12.5, 23.6, 3, "94% Cl 3p"], [12.7, 24.8, 1, "97% Cl 3p"], [13.0, 25.0, 1, "96% Cl 3p"], [13.6, 38.0, 4, "55% Ir 5d, 44% Cl 3p"], [13.9, 31.7, 1, "58% Cl 3p, 41% Ir 5d"], [14.8, 25.1, 2, "48% Cl 3p, 21% H 1s"], [14.8, 33.2, 1, "59% Cl 3p, 32% Ir 5d"], [14.9, 38.4, 3, "52% Ir 5d, 29% Cl 3p"], [15.1, 32.6, 1, "59% Cl 3p, 30% Ir 5d"], [25.0, 16.1, 3, "94% Cl 3s"], [25.6, 15.7, 3, "87% Cl 3s"], [62.1, 60.6, 5, "99% Ir 5p", "DFT's"], [63.0, 60.7, 1, "99% Ir 5p", "DFT's"], [105.5, 46.8, 2, "98% Ir 5s", "DFT's"]], "BEB_cross_section_Å²": {"10 eV": 0.0301, "12 eV": 0.556, "15 eV": 2.53, "20 eV": 6.7, "30 eV": 12.0, "50 eV": 16.0, "70 eV": 16.7, "100 eV": 16.1, "200 eV": 12.6, "500 eV": 7.3, "1000 eV": 4.4}, "its_peak": {"eV": 70, "Å²": 16.7}, "BEB_rate_coefficient_for_Maxwellian_electrons_m³_per_s": {"kT = 2 eV": 3.9e-16, "kT = 3 eV": 3.4e-15, "kT = 5 eV": 2.3e-14, "kT = 10 eV": 1.2e-13}, "agreement": "Its first level, at 9.71 eV, is 1% below ωB97M-V's vertical ionisation energy without its spin–orbit shift. Its peak is 20% above that on Hartree–Fock's levels, and its rate at kT = 3 eV is 65% above theirs."}, "in_ωB97M-V": {"dipole_moment_D": 0.27, "mean_polarisability_Å³": 13.0}, "atoms_in_ωB97X-D3(BJ)_Å": "Ir 0.000 0.000 0.000; H 0.734 -0.941 -0.936; Cl 0.932 1.819 -0.872; Cl -0.026 -1.462 1.673; Cl -1.906 -0.237 -1.019", "notes_on_the_results": {"doubts": ["In ωB97M-V, IrHCl3⁺ at the neutral's structure is a mixture of spins (⟨S²⟩ is 0.23, against 0.00 for a pure singlet), and no energy is corrected for that."]}, "run_times": ["ωB97X-D3(BJ) relaxations of a neutral species, with its vibrations, and its single points in four functionals and with spin–orbit coupling, and its ions at that structure, its Hartree–Fock orbitals and its dipole in small fields, in PySCF (5 atoms): 2,010 s on 4 vCPUs (AMD EPYC).", "ωB97X-D3(BJ) single points of a neutral and its cation, with the neutral's Hartree–Fock orbitals and G0W0 levels, in PySCF (5 atoms): 126 s on 4 vCPUs (AMD EPYC)."]}